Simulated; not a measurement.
{"series": "Atoms on a site of Ga, in monolayer GaTe", "what_changes": "what is put in", "about": "These values are gathered from the members' own records, and the series may have further members that aren't given here. A pair of members is compared in the methods that have both. The methods disagree on it if two put it in opposite orders, each by more than any stated margin, and it's otherwise too close to tell if one is within that margin. Signs are counted likewise. A percentage is null where the mean size is within the margin. Agreement between methods doesn't show that they're right.", "quantities": [{"quantity": "the neutral defect's formation energy, with every element from its own phase, in eV", "methods_and_checks": ["Plane-wave DFT, of single defects or pairs in free-standing monolayers, in cells of 72 to 252 sites at Γ, with no spin–orbit coupling. Each charge's lowest shape and spin was searched for, and charged cells are corrected to a lone defect. HSE06, r²SCAN+rVV10 and rev-vdW-DF2 are relaxed on their own lattices. The screened hybrid, whose exact exchange follows the sheet's screening, is a single point on HSE06's structure. X_Y is X on a site of Y, v a vacancy, ad an adatom and i an interstitial. The levels missed their lab check, by about 15% of the gap against 12 that were measured on substrates, and ordered those no better than chance. HSE06's type of doping was right in 24 of 26 cases. No formation energy was checked against a measurement."], "members": [{"member": "v_Ga", "HSE06": 2.42, "r²SCAN+rVV10": 2.21, "rev-vdW-DF2": 1.96}, {"member": "C_Ga", "HSE06": 4.72, "r²SCAN+rVV10": 4.46, "rev-vdW-DF2": 4.34}, {"member": "Na_Ga", "note": "At the charge 0 the same atoms were 0.2 eV lower as another defect, in HSE06, which isn't counted.", "HSE06": 0.75, "r²SCAN+rVV10": 0.54, "rev-vdW-DF2": 0.5}, {"member": "Mg_Ga", "HSE06": 0.32, "r²SCAN+rVV10": 0.25, "rev-vdW-DF2": 0.17}, {"member": "Al_Ga", "HSE06": -0.13, "r²SCAN+rVV10": -0.11, "rev-vdW-DF2": -0.18}, {"member": "Si_Ga", "HSE06": 2.05, "r²SCAN+rVV10": 1.94, "rev-vdW-DF2": 1.6}, {"member": "Cu_Ga", "HSE06": 1.53, "r²SCAN+rVV10": 1.54, "rev-vdW-DF2": 1.36}, {"member": "Zn_Ga", "HSE06": 0.81, "r²SCAN+rVV10": 0.77, "rev-vdW-DF2": 0.68}, {"member": "Ge_Ga", "HSE06": 1.66, "r²SCAN+rVV10": 1.59, "rev-vdW-DF2": 1.25}, {"member": "As_Ga", "HSE06": 1.83, "r²SCAN+rVV10": 1.82, "rev-vdW-DF2": 1.63}, {"member": "Ag_Ga", "HSE06": 1.74, "r²SCAN+rVV10": 1.78, "rev-vdW-DF2": 1.55}, {"member": "Cd_Ga", "HSE06": 0.97, "r²SCAN+rVV10": 0.93, "rev-vdW-DF2": 0.85}, {"member": "Sn_Ga", "HSE06": 1.51, "r²SCAN+rVV10": 1.41, "rev-vdW-DF2": 1.11}, {"member": "Sb_Ga", "note": "At the charge 0, r²SCAN+rVV10 has another shape or spin than HSE06, and rev-vdW-DF2 starts from that.", "HSE06": 1.98, "r²SCAN+rVV10": 1.99, "rev-vdW-DF2": 1.69}, {"member": "Te_Ga", "HSE06": 2.44, "r²SCAN+rVV10": 2.39, "rev-vdW-DF2": 2.18}, {"member": "Pb_Ga", "HSE06": 1.46, "r²SCAN+rVV10": 1.4, "rev-vdW-DF2": 1.26}, {"member": "Bi_Ga", "HSE06": 1.79, "r²SCAN+rVV10": 1.8, "rev-vdW-DF2": 1.45}], "agreement": {"margin": 0.1, "all methods": {"on_each_member's_sign": {"agree": 17, "disagree": 0}, "on_each_pair's_order": {"agree": 120, "disagree": 1, "too_close_to_tell": 15}}, "r²SCAN+rVV10 against HSE06": {"on_each_member's_sign": {"agree": 17, "disagree": 0}, "on_each_pair's_order": {"agree": 125, "disagree": 0, "too_close_to_tell": 11}, "mean_difference": -0.0671, "mean_absolute_difference_as_percent_of_the_mean_size": 4.7, "mean_absolute_difference_in_changes_between_members_as_percent_of_their_mean_size": 8.7}, "rev-vdW-DF2 against HSE06": {"on_each_member's_sign": {"agree": 17, "disagree": 0}, "on_each_pair's_order": {"agree": 120, "disagree": 1, "too_close_to_tell": 15}, "mean_difference": -0.262, "mean_absolute_difference_as_percent_of_the_mean_size": 15.8, "mean_absolute_difference_in_changes_between_members_as_percent_of_their_mean_size": 13.3}}}, {"quantity": "the (+1/0) level, in eV above the middle of each method's own gap", "methods_and_checks": ["Plane-wave DFT, of single defects or pairs in free-standing monolayers, in cells of 72 to 252 sites at Γ, with no spin–orbit coupling. Each charge's lowest shape and spin was searched for, and charged cells are corrected to a lone defect. HSE06, r²SCAN+rVV10 and rev-vdW-DF2 are relaxed on their own lattices. The screened hybrid, whose exact exchange follows the sheet's screening, is a single point on HSE06's structure. X_Y is X on a site of Y, v a vacancy, ad an adatom and i an interstitial. The levels missed their lab check, by about 15% of the gap against 12 that were measured on substrates, and ordered those no better than chance. HSE06's type of doping was right in 24 of 26 cases. No formation energy was checked against a measurement."], "members": [{"member": "v_Ga", "note": "HSE06's gap is 2.17 eV. At the charge +1, r²SCAN+rVV10 has another shape or spin than HSE06, and rev-vdW-DF2 starts from that.", "HSE06": -0.96, "screened hybrid": -1.09, "r²SCAN+rVV10": -1.06, "rev-vdW-DF2": -0.9}, {"member": "C_Ga", "note": "HSE06's gap is 2.17 eV.", "HSE06": -0.1, "screened hybrid": -0.26, "r²SCAN+rVV10": -0.19, "rev-vdW-DF2": 0.04}, {"member": "Na_Ga", "note": "HSE06's gap is 2.17 eV. In HSE06 and the screened hybrid the perfect sheet's own level for trapped holes is deeper than this one or within 0.2 eV of it, so in this step the defect holds them little better, if at all. At the charge 0 the same atoms were 0.2 eV lower as another defect, in HSE06, which isn't counted.", "HSE06": -1.32, "screened hybrid": -1.32, "r²SCAN+rVV10": -1.18, "rev-vdW-DF2": -0.99}, {"member": "Mg_Ga", "note": "HSE06's gap is 2.17 eV. At the charge +1, r²SCAN+rVV10 has another shape or spin than HSE06, and rev-vdW-DF2 starts from that.", "HSE06": -0.92, "screened hybrid": -1.04, "r²SCAN+rVV10": -1.09, "rev-vdW-DF2": -0.89}, {"member": "Al_Ga", "note": "HSE06's gap is 2.17 eV. In HSE06 and the screened hybrid the perfect sheet's own level for trapped holes is deeper than this one or within 0.2 eV of it, so in this step the defect holds them little better, if at all.", "HSE06": -1.38, "screened hybrid": -1.36}, {"member": "Si_Ga", "note": "HSE06's gap is 2.17 eV.", "HSE06": 0.56, "screened hybrid": 0.53, "r²SCAN+rVV10": 0.46, "rev-vdW-DF2": 0.31}, {"member": "Cu_Ga", "note": "HSE06's gap is 2.17 eV. In HSE06 and the screened hybrid the perfect sheet's own level for trapped holes is deeper than this one or within 0.2 eV of it, so in this step the defect holds them little better, if at all.", "HSE06": -1.35, "screened hybrid": -1.34, "r²SCAN+rVV10": -1.22, "rev-vdW-DF2": -1.02}, {"member": "Zn_Ga", "note": "HSE06's gap is 2.17 eV. At the charge +1, r²SCAN+rVV10 has another shape or spin than HSE06, and rev-vdW-DF2 starts from that.", "HSE06": -0.88, "screened hybrid": -1.06, "r²SCAN+rVV10": -1.06, "rev-vdW-DF2": -0.86}, {"member": "Ge_Ga", "note": "HSE06's gap is 2.17 eV.", "HSE06": 0.24, "screened hybrid": 0.21, "r²SCAN+rVV10": 0.17, "rev-vdW-DF2": 0.07}, {"member": "As_Ga", "note": "HSE06's gap is 2.17 eV.", "HSE06": -0.7, "screened hybrid": -0.7, "r²SCAN+rVV10": -0.68, "rev-vdW-DF2": -0.53}, {"member": "Ag_Ga", "note": "HSE06's gap is 2.17 eV. In HSE06 and the screened hybrid the perfect sheet's own level for trapped holes is deeper than this one or within 0.2 eV of it, so in this step the defect holds them little better, if at all.", "HSE06": -1.37, "screened hybrid": -1.35, "r²SCAN+rVV10": -1.23, "rev-vdW-DF2": -1.03}, {"member": "Cd_Ga", "note": "HSE06's gap is 2.17 eV. At the charge +1, r²SCAN+rVV10 has another shape or spin than HSE06, and rev-vdW-DF2 starts from that.", "HSE06": -0.93, "screened hybrid": -1.1, "r²SCAN+rVV10": -1.07, "rev-vdW-DF2": -0.86}, {"member": "Sn_Ga", "note": "HSE06's gap is 2.17 eV.", "HSE06": 0.32, "screened hybrid": 0.3, "r²SCAN+rVV10": 0.23, "rev-vdW-DF2": 0.12}, {"member": "Sb_Ga", "note": "HSE06's gap is 2.17 eV. At the charge 0, r²SCAN+rVV10 has another shape or spin than HSE06, and rev-vdW-DF2 starts from that.", "HSE06": -0.53, "screened hybrid": -0.5, "r²SCAN+rVV10": -0.51, "rev-vdW-DF2": -0.49}, {"member": "Te_Ga", "note": "HSE06's gap is 2.17 eV.", "HSE06": -0.67, "screened hybrid": -0.71, "r²SCAN+rVV10": -0.65, "rev-vdW-DF2": -0.41}, {"member": "Pb_Ga", "note": "HSE06's gap is 2.17 eV.", "HSE06": -0.07, "screened hybrid": -0.1, "r²SCAN+rVV10": -0.12, "rev-vdW-DF2": -0.14}, {"member": "Bi_Ga", "note": "HSE06's gap is 2.17 eV.", "HSE06": -0.67, "screened hybrid": -0.66, "r²SCAN+rVV10": -0.64, "rev-vdW-DF2": -0.65}], "agreement": {"margin": 0.1, "all methods": {"on_each_member's_sign": {"agree": 14, "disagree": 0, "too_close_to_tell": 3}, "on_each_pair's_order": {"agree": 113, "disagree": 1, "too_close_to_tell": 22}}, "screened hybrid against HSE06": {"on_each_member's_sign": {"agree": 15, "disagree": 0, "too_close_to_tell": 2}, "on_each_pair's_order": {"agree": 119, "disagree": 0, "too_close_to_tell": 17}, "mean_difference": -0.0482, "mean_absolute_difference_as_percent_of_the_mean_size": 7.7, "mean_absolute_difference_in_changes_between_members_as_percent_of_their_mean_size": 11.3}, "r²SCAN+rVV10 against HSE06": {"on_each_member's_sign": {"agree": 14, "disagree": 0, "too_close_to_tell": 2}, "on_each_pair's_order": {"agree": 105, "disagree": 0, "too_close_to_tell": 15}, "mean_difference": -0.0306, "mean_absolute_difference_as_percent_of_the_mean_size": 12.9, "mean_absolute_difference_in_changes_between_members_as_percent_of_their_mean_size": 17.5}, "rev-vdW-DF2 against HSE06": {"on_each_member's_sign": {"agree": 13, "disagree": 0, "too_close_to_tell": 3}, "on_each_pair's_order": {"agree": 100, "disagree": 0, "too_close_to_tell": 20}, "mean_difference": 0.07, "mean_absolute_difference_as_percent_of_the_mean_size": 21.6, "mean_absolute_difference_in_changes_between_members_as_percent_of_their_mean_size": 30.9}}}, {"quantity": "the (0/-1) level, in eV above the middle of each method's own gap", "methods_and_checks": ["Plane-wave DFT, of single defects or pairs in free-standing monolayers, in cells of 72 to 252 sites at Γ, with no spin–orbit coupling. Each charge's lowest shape and spin was searched for, and charged cells are corrected to a lone defect. HSE06, r²SCAN+rVV10 and rev-vdW-DF2 are relaxed on their own lattices. The screened hybrid, whose exact exchange follows the sheet's screening, is a single point on HSE06's structure. X_Y is X on a site of Y, v a vacancy, ad an adatom and i an interstitial. The levels missed their lab check, by about 15% of the gap against 12 that were measured on substrates, and ordered those no better than chance. HSE06's type of doping was right in 24 of 26 cases. No formation energy was checked against a measurement."], "members": [{"member": "v_Ga", "note": "HSE06's gap is 2.17 eV.", "HSE06": -0.35, "screened hybrid": -0.35, "r²SCAN+rVV10": -0.25, "rev-vdW-DF2": -0.1}, {"member": "C_Ga", "note": "HSE06's gap is 2.17 eV.", "HSE06": 0.29, "screened hybrid": 0.32, "r²SCAN+rVV10": 0.3, "rev-vdW-DF2": 0.28}, {"member": "Na_Ga", "note": "HSE06's gap is 2.17 eV. At the charge 0 the same atoms were 0.2 eV lower as another defect, in HSE06, which isn't counted.", "HSE06": 0.45, "screened hybrid": 0.41, "r²SCAN+rVV10": 0.54, "rev-vdW-DF2": 0.61}, {"member": "Mg_Ga", "note": "HSE06's gap is 2.17 eV.", "HSE06": -0.25, "screened hybrid": -0.22, "r²SCAN+rVV10": -0.24, "rev-vdW-DF2": -0.16}, {"member": "Al_Ga", "note": "No such level was found in or near the gap."}, {"member": "Si_Ga", "note": "HSE06's gap is 2.17 eV.", "HSE06": 0.88, "screened hybrid": 0.92, "r²SCAN+rVV10": 0.89, "rev-vdW-DF2": 0.87}, {"member": "Cu_Ga", "note": "HSE06's gap is 2.17 eV.", "HSE06": 0.03, "screened hybrid": 0.05, "r²SCAN+rVV10": 0.1, "rev-vdW-DF2": 0.2}, {"member": "Zn_Ga", "note": "HSE06's gap is 2.17 eV.", "HSE06": -0.3, "screened hybrid": -0.26, "r²SCAN+rVV10": -0.25, "rev-vdW-DF2": -0.14}, {"member": "Ge_Ga", "note": "HSE06's gap is 2.17 eV.", "HSE06": 0.71, "screened hybrid": 0.74, "r²SCAN+rVV10": 0.7, "rev-vdW-DF2": 0.63}, {"member": "As_Ga", "note": "HSE06's gap is 2.17 eV.", "HSE06": 0.96, "screened hybrid": 0.9, "r²SCAN+rVV10": 0.88, "rev-vdW-DF2": 0.93}, {"member": "Ag_Ga", "note": "HSE06's gap is 2.17 eV.", "HSE06": 0.01, "screened hybrid": 0.01, "r²SCAN+rVV10": 0.05, "rev-vdW-DF2": 0.17}, {"member": "Cd_Ga", "note": "HSE06's gap is 2.17 eV.", "HSE06": -0.29, "screened hybrid": -0.26, "r²SCAN+rVV10": -0.26, "rev-vdW-DF2": -0.15}, {"member": "Sn_Ga", "note": "HSE06's gap is 2.17 eV.", "HSE06": 0.73, "screened hybrid": 0.78, "r²SCAN+rVV10": 0.72, "rev-vdW-DF2": 0.65}, {"member": "Sb_Ga", "note": "HSE06's gap is 2.17 eV. At the charge 0, r²SCAN+rVV10 has another shape or spin than HSE06, and rev-vdW-DF2 starts from that.", "HSE06": 0.9, "screened hybrid": 0.87, "r²SCAN+rVV10": 0.82, "rev-vdW-DF2": 0.9}, {"member": "Te_Ga", "note": "HSE06's gap is 2.17 eV.", "HSE06": 0.0, "screened hybrid": 0.04, "r²SCAN+rVV10": 0.05, "rev-vdW-DF2": 0.12}, {"member": "Pb_Ga", "note": "HSE06's gap is 2.17 eV.", "HSE06": 0.53, "screened hybrid": 0.58, "r²SCAN+rVV10": 0.53, "rev-vdW-DF2": 0.47}, {"member": "Bi_Ga", "note": "HSE06's gap is 2.17 eV.", "HSE06": 1.01, "screened hybrid": 0.99, "r²SCAN+rVV10": 0.91, "rev-vdW-DF2": 1.03}], "agreement": {"margin": 0.1, "all methods": {"on_each_member's_sign": {"agree": 12, "disagree": 0, "too_close_to_tell": 4}, "on_each_pair's_order": {"agree": 98, "disagree": 1, "too_close_to_tell": 21}}, "screened hybrid against HSE06": {"on_each_member's_sign": {"agree": 13, "disagree": 0, "too_close_to_tell": 3}, "on_each_pair's_order": {"agree": 102, "disagree": 0, "too_close_to_tell": 18}, "mean_difference": 0.0131, "mean_absolute_difference_as_percent_of_the_mean_size": 6.6, "mean_absolute_difference_in_changes_between_members_as_percent_of_their_mean_size": 6.5}, "r²SCAN+rVV10 against HSE06": {"on_each_member's_sign": {"agree": 13, "disagree": 0, "too_close_to_tell": 3}, "on_each_pair's_order": {"agree": 102, "disagree": 0, "too_close_to_tell": 18}, "mean_difference": 0.0112, "mean_absolute_difference_as_percent_of_the_mean_size": 9.6, "mean_absolute_difference_in_changes_between_members_as_percent_of_their_mean_size": 11.5}, "rev-vdW-DF2 against HSE06": {"on_each_member's_sign": {"agree": 12, "disagree": 0, "too_close_to_tell": 4}, "on_each_pair's_order": {"agree": 102, "disagree": 0, "too_close_to_tell": 18}, "mean_difference": 0.0625, "mean_absolute_difference_as_percent_of_the_mean_size": 20.0, "mean_absolute_difference_in_changes_between_members_as_percent_of_their_mean_size": 20.9}}}]}